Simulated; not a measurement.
{"material": "amorphous SiO₂/largely crystalline HfO₂ with an oxide layer of 75% Nb and 25% Zr", "family": "dipole layers between amorphous silica and largely crystalline hafnia", "design": {"dopant": "Nb", "codopant": "Zr", "share": 25}, "added_cations_1e14_per_cm2": {"Nb": 5.44, "Zr": 1.81}, "method": "Learned potentials made this structure. NEP89 quenched the two films, and PET-MAD relaxed them, and then, with every mass set to 25 u, melted the middle of the stack at 5000 K, held it at 3200 K for 4.5 ps, cooled it to 1400 K in 9 ps and then to 100 K, and relaxed it. r²SCAN at 500 eV (PAW, Γ point, dipole correction) then relaxed it for up to 12 steps, towards 0.12 eV/Å. Atoms tagged 0 stayed where the potentials put them, and those tagged 2 moved as one body. The undoped stacks' and crystalline oxides' values were calculated beforehand in the DFT code, with the same PAW files. A threshold shift is the vacuum step of a blank, which is the same stack with a layer of HfO₂, less this stack's.", "check_against_measurements": "This method missed its check: for six elements, differences between mean shifts were 0.32 V off, where 0.25 was allowed and predicting no change gives 0.44. That supports a large change's direction, and not its size. The other quantities are unchecked. No measured shift was compared for Nb. No measured shift was compared for Zr.", "limits": "There is no silicon channel, gate metal or fixed charge, and the layer was put at the interface by hand. The potentials have no explicit long-range electrostatics. PET-MAD's energies favour large dipoles more than r²SCAN's do, so it probably exaggerates differences between layers. The slab's free faces can set its gap. The melt's height is fixed by an assumed volume for each oxide, which the added thickness mostly repeats.", "note": "This is one small glass. Its step scatters from glass to glass by 0.6 to 1.2 V, depending on the layer, so only the mean of many is a prediction. A state's shares are as the DFT code divides it among the atoms, and another division would give other shares.", "zero_of_the_shifts": "The blank only adds HfO₂ to HfO₂, which should shift nothing, yet its vacuum step lies 0.26 ± 0.05 V from that of the stack with no layer, for an unknown cause. So the zero of these shifts is unsure by about that much, and those from the blank were mostly more negative than the measured ones. This layer's mean shift is negative from the blank and positive from the stack with no layer, so the calculation doesn't show which way it moves a threshold.", "threshold_shift_of_all_cells_V": {"mean": -0.156, "standard_error": 0.06, "cells": 126, "mean_from_the_stack_with_no_layer": 0.112}, "r2SCAN": {"vacuum_step_hafnia_less_silica_eV": -1.423, "slab_gap_eV": 3.053, "highest_filled_state_shares": {"O": 0.94, "Si": 0.01, "Hf": 0.01, "Nb": 0.03, "Zr": 0.01}, "lowest_empty_state_shares": {"O": 0.32, "Si": 0.0, "Hf": 0.04, "Nb": 0.63, "Zr": 0.0}, "threshold_shift_V": 0.157, "largest_force_left_eV_per_angstrom": 0.085, "dopants": {"Nb": {"effective_coordination_number": 5.08, "oxygen_bond_angstrom": 1.949, "share_of_its_oxygens_on_Si": 0.21, "share_of_its_oxygens_on_Hf": 0.68}, "Zr": {"effective_coordination_number": 4.83, "oxygen_bond_angstrom": 2.045, "share_of_its_oxygens_on_Si": 0.3, "share_of_its_oxygens_on_Hf": 0.5}}, "Si_O_Si_bridges": 42, "oxygens_on_one_Si": 12, "O_O_bonds": 0}, "structure_from_the_learned_potentials": {"cell_angstrom": [10.5, 10.5, 30.0], "elements": "O O Si O O O O O O Si Si O Si Si Si O O O Si O O O Si O O O Si Si O O Si O O O Si O Si O O Si O O O O O Si O Si O Si Si O O Si Si Si O O O O O Si O O O O Si Si O O O O Hf O O Hf Hf O O Hf O O O Hf O O O O O O O O O Hf O O O Hf Hf O O Hf O Hf O O Hf O Hf O Hf O O O Hf O Hf Hf O O O O O Hf Hf O Hf Hf Hf Hf O O O O O O Hf O O O O Hf O O Nb O Zr Nb O Nb O Zr O Nb O Nb O O O Nb O O O O O O O O O O O", "tags": "011110111000001011111011111000010110111000100010011000110110111011010101211221211111222112112222112221111222212121111222221121121111112211222222111111111111111111111111111", "positions_angstrom": [[4.499, 5.243, 8.287], [2.143, 2.716, 9.816], [4.399, 2.802, 13.287], [3.948, 10.002, 18.995], [4.159, 0.016, 12.416], [5.368, 9.921, 8.116], [4.596, 4.256, 13.965], [9.99, 0.358, 11.018], [9.788, 6.103, 10.965], [0.792, 3.009, 8.937], [7.914, 2.068, 6.663], [8.447, 5.785, 8.796], [2.76, 0.124, 5.922], [0.438, 2.083, 6.152], [8.392, 6.396, 10.273], [2.792, 8.955, 5.509], [9.312, 9.114, 12.891], [0.791, 8.627, 10.99], [4.691, 4.864, 15.466], [1.441, 5.442, 18.321], [1.18, 10.19, 13.086], [0.823, 3.657, 5.768], [4.236, 9.262, 11.433], [5.988, 0.994, 10.147], [7.095, 6.014, 11.254], [7.999, 2.2, 11.222], [0.189, 5.448, 12.165], [3.788, 9.513, 8.31], [1.086, 4.467, 8.218], [6.609, 2.054, 5.658], [2.963, 7.455, 6.34], [5.039, 6.989, 9.948], [4.731, 3.863, 6.032], [5.676, 2.51, 12.359], [3.892, 5.886, 9.67], [4.02, 1.155, 5.504], [1.92, 7.501, 11.34], [1.18, 4.344, 11.515], [5.752, 8.616, 11.666], [8.201, 5.135, 7.339], [9.337, 1.757, 5.91], [6.716, 5.608, 6.77], [9.761, 4.906, 13.33], [8.079, 3.522, 7.367], [2.84, 0.066, 7.542], [6.01, 0.874, 8.532], [3.777, 4.625, 10.687], [5.057, 2.26, 6.19], [9.622, 5.495, 6.569], [9.592, 1.926, 11.235], [6.613, 1.482, 11.575], [3.342, 8.028, 7.817], [1.396, 0.926, 5.462], [5.08, 5.308, 6.757], [2.556, 3.625, 11.096], [6.916, 7.03, 15.949], [7.493, 1.018, 7.853], [2.135, 7.354, 20.626], [3.198, 8.182, 12.07], [1.676, 6.366, 6.357], [2.469, 6.682, 10.019], [6.348, 7.41, 10.767], [10.046, 2.817, 9.94], [4.261, 6.503, 5.959], [3.673, 9.564, 9.938], [7.954, 2.521, 14.987], [0.707, 5.04, 6.706], [0.092, 9.71, 11.994], [0.707, 1.94, 7.734], [1.251, 6.624, 12.532], [5.08, 1.998, 7.803], [6.96, 0.245, 12.585], [9.112, 4.747, 22.999], [6.991, 2.391, 18.651], [4.624, 3.537, 16.442], [3.861, 2.16, 24.104], [7.361, 2.161, 24.106], [0.669, 0.049, 19.154], [5.61, 6.109, 24.479], [9.21, 9.338, 19.015], [2.343, 10.112, 20.966], [3.507, 7.573, 18.416], [7.099, 4.828, 19.003], [2.254, 3.664, 19.008], [0.357, 8.883, 22.723], [9.113, 3.305, 24.528], [3.86, 8.883, 22.72], [0.274, 4.402, 15.751], [8.722, 2.519, 20.689], [3.864, 6.161, 22.521], [5.689, 10.253, 20.831], [7.849, 7.912, 19.476], [7.355, 8.882, 22.721], [9.105, 9.995, 23.006], [7.358, 6.163, 22.521], [9.106, 0.861, 24.478], [2.193, 4.872, 20.816], [0.467, 6.013, 20.128], [5.608, 9.999, 23.009], [7.365, 3.632, 22.712], [2.11, 3.302, 24.522], [0.119, 1.592, 20.446], [2.253, 0.756, 15.722], [3.796, 6.306, 20.292], [9.072, 5.307, 20.894], [0.361, 6.163, 22.519], [5.613, 4.749, 22.997], [5.609, 0.864, 24.485], [0.357, 7.406, 24.109], [9.06, 10.394, 20.781], [3.859, 7.407, 24.109], [3.338, 8.753, 15.02], [9.105, 8.551, 24.533], [5.561, 4.976, 20.896], [7.286, 6.284, 20.425], [8.733, 3.563, 17.131], [7.267, 1.064, 20.361], [0.359, 2.16, 24.103], [2.108, 6.107, 24.475], [3.863, 3.631, 22.71], [2.109, 0.86, 24.476], [0.357, 0.912, 22.519], [0.236, 3.568, 19.627], [2.91, 10.338, 13.984], [7.355, 7.407, 24.11], [3.467, 5.834, 15.806], [8.331, 1.456, 16.672], [2.108, 9.994, 23.004], [5.719, 8.908, 18.823], [2.088, 8.933, 19.347], [1.746, 9.357, 17.303], [10.204, 1.563, 15.821], [0.124, 7.929, 19.345], [1.895, 2.139, 17.648], [3.866, 0.912, 22.522], [2.108, 8.55, 24.532], [3.849, 0.946, 20.417], [6.077, 5.663, 15.698], [7.356, 0.913, 22.522], [0.361, 3.632, 22.709], [5.606, 8.554, 24.538], [2.112, 4.746, 22.997], [9.109, 6.109, 24.477], [5.611, 3.307, 24.524], [3.797, 1.789, 16.566], [6.921, 7.906, 14.532], [2.734, 7.551, 16.448], [0.784, 0.539, 17.123], [0.776, 7.152, 16.207], [10.174, 5.792, 16.741], [5.051, 0.622, 16.8], [9.683, 3.168, 14.412], [9.521, 1.669, 18.485], [5.566, 3.598, 19.367], [5.485, 7.46, 20.239], [7.672, 9.475, 13.762], [8.475, 6.571, 16.209], [4.056, 4.788, 18.914], [9.513, 5.57, 18.563], [8.846, 3.673, 18.947], [7.844, 10.419, 15.246], [3.07, 2.761, 12.354], [9.561, 10.033, 17.147], [7.276, 10.296, 18.692], [6.219, 7.921, 17.13], [5.56, 2.347, 20.781], [4.083, 1.708, 14.469], [7.752, 7.925, 10.057], [4.116, 2.316, 18.724], [2.132, 2.15, 20.459], [10.156, 2.271, 12.702]]}, "structure_after_r2SCAN": {"cell_angstrom": [10.5, 10.5, 30.0], "elements": "O O Si O O O O O O Si Si O Si Si Si O O O Si O O O Si O O O Si Si O O Si O O O Si O Si O O Si O O O O O Si O Si O Si Si O O Si Si Si O O O O O Si O O O O Si Si O O O O Hf O O Hf Hf O O Hf O O O Hf O O O O O O O O O Hf O O O Hf Hf O O Hf O Hf O O Hf O Hf O Hf O O O Hf O Hf Hf O O O O O Hf Hf O Hf Hf Hf Hf O O O O O O Hf O O O O Hf O O Nb O Zr Nb O Nb O Zr O Nb O Nb O O O Nb O O O O O O O O O O O", "tags": "011110111000001011111011111000010110111000100010011000110110111011010101211221211111222112112222112221111222212121111222221121121111112211222222111111111111111111111111111", "positions_angstrom": [[4.499, 5.243, 8.287], [2.103, 2.741, 9.892], [4.583, 3.163, 13.127], [4.256, 10.537, 18.683], [4.296, 0.246, 12.209], [5.368, 9.921, 8.116], [4.847, 4.644, 13.72], [10.185, 0.624, 10.969], [9.919, 6.356, 10.819], [0.792, 3.009, 8.937], [7.914, 2.068, 6.663], [8.447, 5.785, 8.796], [2.76, 0.124, 5.922], [0.438, 2.083, 6.152], [8.47, 6.539, 10.196], [2.792, 8.955, 5.509], [9.505, 9.396, 12.813], [0.973, 8.857, 10.969], [4.991, 5.289, 15.208], [1.738, 5.96, 17.929], [1.37, 10.507, 13.003], [0.823, 3.657, 5.768], [4.331, 9.387, 11.376], [5.963, 0.985, 10.129], [7.236, 6.209, 11.27], [8.002, 2.233, 11.013], [0.218, 5.683, 12.078], [3.788, 9.513, 8.31], [1.086, 4.467, 8.218], [6.609, 2.054, 5.658], [2.963, 7.455, 6.34], [5.123, 7.002, 9.934], [4.731, 3.863, 6.032], [5.741, 2.795, 12.091], [3.931, 5.951, 9.658], [4.02, 1.155, 5.504], [2.042, 7.674, 11.328], [1.178, 4.487, 11.546], [5.855, 8.777, 11.537], [8.201, 5.135, 7.339], [9.337, 1.757, 5.91], [6.716, 5.608, 6.77], [9.667, 5.226, 13.179], [8.079, 3.522, 7.367], [2.84, 0.066, 7.542], [6.01, 0.874, 8.532], [3.761, 4.692, 10.665], [5.057, 2.26, 6.19], [9.622, 5.495, 6.569], [9.589, 2.121, 11.205], [6.616, 1.609, 11.473], [3.342, 8.028, 7.817], [1.396, 0.926, 5.462], [5.08, 5.308, 6.757], [2.525, 3.734, 11.107], [7.239, 7.343, 15.759], [7.493, 1.018, 7.853], [2.458, 7.891, 20.337], [3.343, 8.299, 12.073], [1.676, 6.366, 6.357], [2.546, 6.799, 10.028], [6.428, 7.529, 10.693], [10.033, 3.016, 9.917], [4.261, 6.503, 5.959], [3.655, 9.593, 9.916], [7.957, 2.847, 15.061], [0.707, 5.04, 6.706], [0.292, 9.976, 11.932], [0.707, 1.94, 7.734], [1.312, 6.81, 12.49], [5.08, 1.998, 7.803], [6.97, 0.476, 12.594], [9.431, 5.316, 22.677], [7.35, 2.948, 18.291], [4.792, 3.99, 16.202], [4.18, 2.729, 23.782], [7.68, 2.73, 23.784], [0.966, 0.57, 18.893], [5.929, 6.678, 24.157], [9.557, 9.825, 18.786], [2.667, 10.668, 20.653], [3.824, 8.085, 18.15], [7.414, 5.38, 18.659], [2.574, 4.193, 18.672], [0.676, 9.453, 22.401], [9.432, 3.874, 24.206], [4.179, 9.452, 22.398], [0.64, 4.866, 15.342], [9.044, 3.088, 20.364], [4.184, 6.73, 22.199], [6.025, 10.81, 20.49], [8.129, 8.497, 19.249], [7.674, 9.451, 22.399], [9.424, 10.565, 22.684], [7.678, 6.732, 22.199], [9.425, 1.43, 24.157], [2.515, 5.418, 20.466], [0.773, 6.529, 19.819], [5.927, 10.568, 22.687], [7.684, 4.202, 22.391], [2.429, 3.872, 24.2], [0.438, 2.16, 20.139], [2.526, 1.278, 15.522], [4.109, 6.854, 19.97], [9.386, 5.855, 20.589], [0.68, 6.733, 22.197], [5.932, 5.318, 22.676], [5.928, 1.433, 24.163], [0.676, 7.975, 23.787], [9.369, 10.954, 20.496], [4.178, 7.976, 23.787], [3.677, 9.294, 14.838], [9.424, 9.12, 24.211], [5.892, 5.514, 20.563], [7.608, 6.818, 20.106], [9.251, 4.215, 16.767], [7.616, 1.63, 20.048], [0.678, 2.729, 23.781], [2.427, 6.676, 24.153], [4.182, 4.2, 22.389], [2.428, 1.43, 24.154], [0.676, 1.481, 22.198], [0.559, 4.123, 19.305], [3.122, 10.824, 13.803], [7.674, 7.976, 23.788], [3.865, 6.378, 15.504], [8.445, 1.67, 16.563], [2.427, 10.564, 22.682], [6.047, 9.427, 18.524], [2.406, 9.464, 19.059], [2.012, 9.839, 17.04], [10.366, 1.956, 15.6], [0.451, 8.436, 19.081], [2.17, 2.624, 17.418], [4.186, 1.481, 22.2], [2.428, 9.119, 24.21], [4.165, 1.484, 20.104], [6.44, 5.941, 15.531], [7.675, 1.482, 22.2], [0.68, 4.202, 22.387], [5.925, 9.123, 24.216], [2.432, 5.316, 22.676], [9.428, 6.678, 24.155], [5.93, 3.876, 24.202], [4.151, 2.191, 16.374], [7.104, 8.172, 14.323], [3.022, 8.034, 16.183], [1.036, 1.06, 16.864], [1.099, 7.612, 15.814], [10.571, 6.214, 16.419], [5.506, 1.115, 16.606], [9.666, 3.591, 14.395], [9.826, 2.183, 18.185], [5.894, 4.154, 19.044], [5.797, 7.996, 19.94], [7.871, 9.756, 13.67], [8.82, 6.984, 15.947], [4.384, 5.318, 18.592], [9.829, 6.139, 18.282], [9.18, 4.238, 18.57], [8.057, 10.65, 15.19], [3.121, 2.963, 12.412], [9.874, 10.436, 16.932], [7.62, 10.859, 18.337], [6.565, 8.278, 16.927], [5.917, 2.906, 20.452], [4.466, 2.059, 14.323], [7.783, 8.026, 9.882], [4.438, 2.831, 18.442], [2.456, 2.704, 20.152], [9.974, 2.538, 12.709]]}, "run_times": ["melt and quench of 2 cells with the learned potential PET-MAD, 64 runs (171 atoms): 4,089 to 6,558 s each on 4 vCPUs (AMD EPYC).", "r²SCAN relaxation, 128 runs (171 atoms): 105 to 1,025 s each on 16 vCPUs (AMD EPYC, Intel Xeon).", "HSE06 single point, 4 runs (171 atoms): 503 to 756 s each on 16 vCPUs (AMD EPYC)."]}